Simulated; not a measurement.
{"material": "amorphous SiO₂/largely crystalline HfO₂ with an oxide layer of 50% Ba and 50% Nd", "family": "dipole layers between amorphous silica and largely crystalline hafnia", "design": {"dopant": "Ba", "codopant": "Nd", "share": 50}, "added_cations_1e14_per_cm2": {"Ba": 3.63, "Nd": 3.63}, "method": "Learned potentials made this structure. NEP89 quenched the two films, and PET-MAD relaxed them, and then, with every mass set to 25 u, melted the middle of the stack at 5000 K, held it at 3200 K for 4.5 ps, cooled it to 1400 K in 9 ps and then to 100 K, and relaxed it. r²SCAN in our DFT code at 500 eV (PAW, Γ point, dipole correction) then relaxed it for up to 12 steps, towards 0.12 eV/Å. Atoms tagged 0 stayed where the potentials put them, and those tagged 2 moved as one body. The undoped stacks' and crystalline oxides' values were calculated beforehand in our DFT code, with the same PAW files. A threshold shift is the vacuum step of a blank, which is the same stack with a layer of HfO₂, less this stack's. The learned potential is poor for open 4f shells, so it melted La in place of Nd, and only the DFT relaxation tells the two apart. There Nd is trivalent, with its 4f electrons held in the core, so their levels are left out of the gap.", "check_against_measurements": "This method missed its check: for six elements, differences between mean shifts were 0.32 V off, where 0.25 was allowed and predicting no change gives 0.44. That supports a large change's direction, and not its size. The other quantities are unchecked. No measured shift was compared for Ba. No measured shift was compared for Nd.", "limits": "There is no silicon channel, gate metal or fixed charge, and the layer was put at the interface by hand. The potentials have no explicit long-range electrostatics. PET-MAD's energies favour large dipoles more than r²SCAN's do, so it probably exaggerates differences between layers. The slab's free faces can set its gap. The melt's height is fixed by an assumed volume for each oxide, which the added thickness mostly repeats.", "note": "This is one small glass. Its step scatters from glass to glass by 0.6 to 1.2 V, depending on the layer, so only the mean of many is a prediction. A state's shares are as our DFT code divides it among the atoms, and another division would give other shares.", "caution": "Some of these results are doubtful; see the notes after them.", "zero_of_the_shifts": "The blank only adds HfO₂ to HfO₂, which should shift nothing, yet its vacuum step lies 0.26 ± 0.05 V from that of the stack with no layer, for an unknown cause. So the zero of these shifts is unsure by about that much, and those from the blank were mostly more negative than the measured ones.", "threshold_shift_of_all_cells_V": {"mean": -1.04, "standard_error": 0.076, "cells": 128, "mean_from_the_stack_with_no_layer": -0.775}, "r2SCAN": {"vacuum_step_hafnia_less_silica_eV": -0.861, "slab_gap_eV": 4.227, "highest_filled_state_shares": {"O": 0.94, "Si": 0.03, "Hf": 0.01, "Nd": 0.01, "Ba": 0.01}, "lowest_empty_state_shares": {"O": 0.59, "Si": 0.03, "Hf": 0.16, "Nd": 0.18, "Ba": 0.04}, "threshold_shift_V": -0.732, "largest_force_left_eV_per_angstrom": 0.085, "dopants": {"Ba": {"effective_coordination_number": 4.6, "oxygen_bond_angstrom": 2.649, "share_of_its_oxygens_on_Si": 0.67, "share_of_its_oxygens_on_Hf": 0.39}, "Nd": {"effective_coordination_number": 5.15, "oxygen_bond_angstrom": 2.351, "share_of_its_oxygens_on_Si": 0.16, "share_of_its_oxygens_on_Hf": 0.89}}, "Si_O_Si_bridges": 44, "oxygens_on_one_Si": 9, "O_O_bonds": 0}, "structure_from_the_learned_potentials": {"cell_angstrom": [10.5, 10.5, 30.0], "elements": "O O O Si O O Si O O Si Si Si O O Si Si O Si O Si O Si Si Si O O Si O Si O O O Si Si O O Si O O Si O O Si O O O O O O O O O O Si O Si Si O O Si O O O O O O O O Si O O O O O O O Hf Hf Hf Hf Hf Hf O Hf O Hf O O O O Hf O Hf O O O Hf O O Hf O O O O O O Hf Hf O O O O Hf Hf O O O O O O O O O O Hf O O O O O Hf Hf Hf Hf O Hf O Hf O O O O O Hf Nd O Ba O O O O O O Ba Ba Nd O Nd Nd O Ba O", "tags": "100100001000001110111101111100100010100001000010111100110001100001110101211222212111111212221122221122111111212121212111212221212211222212121221111111111111111111", "positions_angstrom": [[9.933, 9.363, 11.385], [1.394, 6.51, 7.697], [8.62, 4.161, 5.44], [0.075, 7.94, 11.324], [8.257, 10.079, 8.979], [5.277, 7.773, 5.911], [3.845, 8.242, 6.479], [9.301, 0.424, 6.878], [5.636, 8.891, 9.805], [4.896, 7.31, 9.19], [1.675, 0.043, 9.065], [8.517, 4.153, 8.568], [9.757, 8.275, 7.611], [2.667, 0.768, 8.028], [6.964, 1.392, 11.275], [10.248, 6.916, 14.182], [3.871, 9.245, 12.399], [6.628, 7.547, 6.765], [3.604, 7.453, 10.359], [3.055, 8.758, 11.144], [4.161, 2.54, 10.344], [7.223, 9.205, 9.985], [4.367, 3.67, 6.482], [7.782, 5.569, 13.583], [7.24, 6.17, 12.202], [10.445, 2.376, 13.64], [8.872, 2.685, 13.424], [10.494, 8.36, 14.876], [2.022, 5.938, 6.314], [6.277, 7.185, 8.332], [7.235, 10.29, 11.23], [3.202, 4.806, 6.348], [3.911, 0.792, 7.017], [8.727, 9.536, 7.529], [6.576, 2.148, 9.873], [3.847, 7.892, 8.083], [7.191, 6.22, 10.551], [3.892, 2.138, 6.059], [4.679, 3.568, 8.072], [0.535, 7.675, 8.417], [0.061, 2.708, 6.608], [8.364, 2.158, 14.89], [7.195, 4.681, 6.11], [7.486, 8.92, 6.697], [1.434, 8.998, 8.661], [0.747, 5.16, 5.597], [8.65, 6.565, 14.532], [3.81, 9.864, 6.237], [0.121, 7.118, 9.898], [7.854, 7.727, 10.355], [5.598, 6.094, 10.216], [3.083, 2.21, 12.815], [7.202, 4.192, 7.648], [10.064, 4.243, 6.259], [8.227, 2.013, 12.091], [5.142, 4.338, 14.255], [5.148, 2.332, 9.0], [7.341, 6.294, 6.049], [0.371, 0.977, 8.864], [4.411, 2.5, 11.98], [2.497, 10.249, 10.453], [2.702, 7.331, 5.725], [9.688, 4.899, 7.71], [8.979, 2.593, 8.684], [5.714, 4.137, 5.632], [5.381, 3.116, 15.309], [5.029, 3.911, 12.641], [8.136, 5.021, 9.911], [9.943, 1.676, 7.732], [3.792, 5.114, 14.584], [5.21, 1.019, 8.013], [1.673, 8.104, 11.784], [9.874, 0.933, 24.56], [3.391, 0.689, 17.35], [7.763, 1.625, 19.334], [1.124, 3.327, 22.544], [2.877, 4.744, 23.026], [1.124, 2.081, 24.132], [8.13, 7.326, 24.136], [10.414, 1.823, 15.719], [6.376, 4.745, 23.025], [0.924, 2.952, 18.536], [1.168, 0.743, 18.934], [8.28, 8.33, 20.486], [6.194, 0.354, 17.295], [4.499, 9.436, 16.831], [0.885, 5.897, 14.626], [8.136, 8.575, 22.553], [8.093, 9.54, 18.892], [1.126, 5.854, 22.745], [9.877, 9.99, 23.038], [1.128, 8.576, 22.552], [9.583, 0.547, 18.841], [6.871, 7.103, 19.8], [9.88, 8.622, 24.515], [2.876, 8.624, 24.508], [8.126, 2.079, 24.13], [2.874, 3.376, 24.501], [4.648, 10.277, 15.062], [8.292, 3.51, 20.258], [9.875, 3.375, 24.506], [4.625, 0.606, 22.742], [9.806, 9.971, 20.805], [0.303, 8.94, 18.345], [5.3, 7.609, 16.825], [10.125, 7.358, 20.478], [3.213, 0.785, 19.3], [1.022, 5.773, 20.426], [4.628, 5.858, 22.737], [10.031, 2.386, 19.923], [6.373, 3.375, 24.496], [2.924, 4.932, 20.941], [2.874, 9.992, 23.035], [6.349, 0.182, 19.302], [2.881, 6.181, 24.554], [7.753, 4.184, 18.445], [8.128, 0.602, 22.746], [9.772, 4.775, 20.918], [1.476, 2.855, 16.512], [5.033, 1.732, 19.803], [2.875, 0.936, 24.557], [2.237, 7.339, 19.9], [1.123, 0.604, 22.747], [4.623, 3.332, 22.542], [6.375, 9.993, 23.034], [6.394, 4.28, 20.893], [6.377, 6.182, 24.553], [6.484, 9.542, 20.967], [8.131, 3.326, 22.544], [8.128, 5.855, 22.742], [0.793, 9.324, 16.412], [4.502, 3.781, 20.208], [4.624, 2.082, 24.126], [4.629, 7.328, 24.132], [9.876, 6.18, 24.558], [9.877, 4.742, 23.03], [2.799, 2.79, 19.349], [1.127, 7.327, 24.137], [4.786, 5.077, 18.715], [6.378, 8.624, 24.506], [2.745, 9.921, 20.832], [4.627, 8.58, 22.55], [6.373, 0.935, 24.555], [1.018, 8.944, 20.209], [3.416, 1.715, 15.283], [1.314, 0.418, 15.229], [2.323, 5.437, 12.512], [6.474, 5.282, 14.506], [5.646, 1.451, 12.247], [9.718, 0.157, 16.735], [4.585, 9.564, 18.988], [0.991, 4.936, 18.658], [10.167, 6.872, 12.517], [6.009, 9.072, 13.355], [1.075, 0.285, 12.609], [6.674, 6.109, 17.785], [8.648, 4.264, 13.274], [4.557, 7.682, 20.41], [7.158, 2.397, 16.894], [9.623, 2.441, 17.474], [2.685, 5.945, 16.746], [2.626, 8.58, 16.636]]}, "structure_after_r2SCAN": {"cell_angstrom": [10.5, 10.5, 30.0], "elements": "O O O Si O O Si O O Si Si Si O O Si Si O Si O Si O Si Si Si O O Si O Si O O O Si Si O O Si O O Si O O Si O O O O O O O O O O Si O Si Si O O Si O O O O O O O O Si O O O O O O O Hf Hf Hf Hf Hf Hf O Hf O Hf O O O O Hf O Hf O O O Hf O O Hf O O O O O O Hf Hf O O O O Hf Hf O O O O O O O O O O Hf O O O O O Hf Hf Hf Hf O Hf O Hf O O O O O Hf Nd O Ba O O O O O O Ba Ba Nd O Nd Nd O Ba O", "tags": "100100001000001110111101111100100010100001000010111100110001100001110101211222212111111212221122221122111111212121212111212221212211222212121221111111111111111111", "positions_angstrom": [[9.955, 9.465, 11.197], [1.394, 6.51, 7.697], [8.62, 4.161, 5.44], [0.022, 8.011, 11.253], [8.257, 10.079, 8.979], [5.277, 7.773, 5.911], [3.845, 8.242, 6.479], [9.301, 0.424, 6.878], [5.628, 8.881, 9.796], [4.896, 7.31, 9.19], [1.675, 0.043, 9.065], [8.517, 4.153, 8.568], [9.757, 8.275, 7.611], [2.667, 0.768, 8.028], [6.924, 1.39, 11.234], [10.046, 7.015, 14.086], [3.843, 9.205, 12.393], [6.628, 7.547, 6.765], [3.575, 7.454, 10.346], [3.019, 8.746, 11.145], [4.135, 2.519, 10.316], [7.215, 9.203, 9.985], [4.367, 3.67, 6.482], [7.582, 5.664, 13.52], [7.072, 6.308, 12.156], [10.332, 2.591, 13.507], [8.75, 2.821, 13.261], [10.265, 8.464, 14.783], [2.022, 5.938, 6.314], [6.277, 7.185, 8.332], [7.185, 10.29, 11.226], [3.202, 4.806, 6.348], [3.911, 0.792, 7.017], [8.727, 9.536, 7.529], [6.568, 2.158, 9.839], [3.847, 7.892, 8.083], [7.147, 6.24, 10.509], [3.892, 2.138, 6.059], [4.679, 3.568, 8.072], [0.535, 7.675, 8.417], [0.061, 2.708, 6.608], [8.17, 2.289, 14.69], [7.195, 4.681, 6.11], [7.486, 8.92, 6.697], [1.434, 8.998, 8.661], [0.747, 5.16, 5.597], [8.479, 6.619, 14.47], [3.81, 9.864, 6.237], [0.115, 7.102, 9.882], [7.862, 7.722, 10.29], [5.561, 6.057, 10.156], [3.015, 2.248, 12.759], [7.202, 4.192, 7.648], [10.064, 4.243, 6.259], [8.22, 2.04, 11.952], [4.956, 4.419, 14.168], [5.148, 2.332, 9.0], [7.341, 6.294, 6.049], [0.371, 0.977, 8.864], [4.365, 2.517, 11.95], [2.489, 10.25, 10.453], [2.702, 7.331, 5.725], [9.688, 4.899, 7.71], [8.979, 2.593, 8.684], [5.714, 4.137, 5.632], [5.147, 3.205, 15.236], [4.947, 3.954, 12.573], [8.117, 5.024, 9.912], [9.943, 1.676, 7.732], [3.566, 5.141, 14.46], [5.21, 1.019, 8.013], [1.609, 8.119, 11.768], [9.401, 1.215, 24.341], [2.983, 0.91, 17.187], [7.357, 1.906, 19.092], [0.652, 3.608, 22.325], [2.404, 5.025, 22.806], [0.651, 2.363, 23.913], [7.657, 7.607, 23.916], [10.171, 2.023, 15.566], [5.903, 5.026, 22.805], [0.512, 3.224, 18.381], [0.764, 0.997, 18.791], [7.821, 8.604, 20.276], [5.804, 0.637, 17.076], [4.126, 9.664, 16.616], [0.683, 5.985, 14.494], [7.663, 8.857, 22.333], [7.679, 9.819, 18.691], [0.653, 6.136, 22.526], [9.404, 10.272, 22.819], [0.655, 8.857, 22.332], [9.193, 0.793, 18.653], [6.384, 7.404, 19.591], [9.407, 8.904, 24.295], [2.403, 8.906, 24.289], [7.653, 2.36, 23.911], [2.401, 3.658, 24.281], [4.192, 10.553, 14.881], [7.838, 3.78, 20.026], [9.402, 3.656, 24.286], [4.152, 0.887, 22.522], [9.359, 10.241, 20.608], [-0.088, 9.187, 18.186], [5.122, 7.952, 16.39], [9.669, 7.64, 20.283], [2.813, 1.039, 19.111], [0.564, 6.052, 20.222], [4.154, 6.14, 22.518], [9.597, 2.665, 19.729], [5.9, 3.657, 24.277], [2.431, 5.161, 20.737], [2.401, 10.274, 22.815], [5.938, 0.468, 19.067], [2.408, 6.463, 24.334], [7.305, 4.422, 18.172], [7.655, 0.884, 22.526], [9.292, 5.058, 20.689], [1.186, 3.096, 16.379], [4.622, 2.008, 19.614], [2.402, 1.217, 24.337], [1.814, 7.605, 19.768], [0.65, 0.885, 22.528], [4.15, 3.613, 22.322], [5.902, 10.274, 22.814], [5.94, 4.555, 20.655], [5.904, 6.463, 24.333], [6.028, 9.826, 20.748], [7.658, 3.608, 22.324], [7.655, 6.136, 22.522], [0.489, 9.53, 16.285], [4.034, 4.043, 20.033], [4.151, 2.363, 23.907], [4.156, 7.61, 23.912], [9.403, 6.462, 24.338], [9.404, 5.023, 22.81], [2.395, 3.044, 19.146], [0.654, 7.608, 23.917], [4.25, 5.422, 18.563], [5.905, 8.905, 24.286], [2.347, 10.168, 20.635], [4.154, 8.862, 22.33], [5.9, 1.217, 24.335], [0.593, 9.209, 20.052], [3.097, 2.006, 15.208], [1.053, 0.61, 15.112], [2.106, 5.444, 12.374], [6.284, 5.354, 14.454], [5.624, 1.493, 12.226], [9.393, 0.379, 16.555], [4.198, 9.797, 18.768], [0.553, 5.205, 18.46], [9.974, 7.017, 12.436], [5.892, 9.273, 13.527], [0.998, 0.397, 12.526], [6.119, 6.322, 17.665], [8.425, 4.375, 13.095], [4.108, 8.033, 20.223], [6.936, 2.593, 16.677], [9.285, 2.682, 17.268], [2.299, 6.096, 16.56], [2.291, 8.733, 16.541]]}, "notes_on_the_results": {"known_limit": "Where our DFT code holds a lanthanide's 4f shell in the core, it uses pslibrary's PAW files with an added f projector. That projector was set by agreement with VASP, so a repeat in VASP isn't wholly independent. "}, "run_times": ["melt and quench of 2 cells with the learned potential PET-MAD, 64 runs (162 atoms): 2,136 to 4,537 s each on 4 vCPUs (AMD EPYC, Intel Xeon).", "r²SCAN relaxation in our DFT code, 128 runs (162 atoms): 134 to 1,223 s each on 16 vCPUs (AMD EPYC, Intel Xeon).", "HSE06 single point in our DFT code, 4 runs (162 atoms): 414 to 756 s each on 16 vCPUs (AMD EPYC, Intel Xeon)."]}